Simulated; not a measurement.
{"formula": "Ce2TaMoN6", "space_group": "P2_1/c", "property": "electric field gradients and quadrupole couplings", "method": {"name": "r²SCAN", "program": "dft", "known_error": "In our tests on 74 crystals, 83 quadrupole couplings of various elements lay typically 10% from the measured ones, and within 25% four times in five, though small ones can be far off."}, "notes": ["The gradients are for atoms at rest. Vzz is the tensor's principal value of largest size. A coupling is the size of eQVzz/h, for the isotope's tabulated quadrupole moment Q (Stone, IAEA, INDC(NDS)-0833, 2021). A site's number counts its element's sites in the structure's order.", "Spin–orbit coupling is left out, which can move the gradients at and beside Ce and Ta. In our tests it moved some heavy elements' by next to nothing, and Bi's in Bi₂Se₃ by over half.", "The remaining notes are on the crystal's structure and ground state.", "r²SCAN leaves the 4f electron of trivalent Ce at the Fermi level, which can make an insulator a metal. A partly filled 4f shell has several states in r²SCAN, and a calculation can end in one that is up to 0.1 eV per atom above the lowest."], "caution": "Some of these results are doubtful; see the notes after them.", "structure": {"cell": {"a": 5.544, "b": 5.653, "c": 9.638, "beta": 125.05}, "sites": [["Ce", "4e", 0.2559, 0.05, 0.75], ["Ta", "2a", 0, 0, 0], ["Mo", "2d", 0.5, 0, 0.5], ["N", "4e", 0.1632, 0.0239, 0.2526], ["N", "4e", 0.247, 0.6958, 0.0462], ["N", "4e", 0.3519, 0.2011, 0.0472]], "relaxed_in": "r²SCAN", "starting_structure": "a calculated one from the Alexandria database"}, "values": {"sites": {"Ce": {"Vzz_1e21_V_per_m2": null}, "Ta": {"Vzz_1e21_V_per_m2": -6.94, "asymmetry": 0.74, "isotope": "181Ta", "quadrupole_coupling_size_MHz": 532, "highest_NQR_line_MHz": 107}, "Mo": {"Vzz_1e21_V_per_m2": -4.42, "asymmetry": 0.27, "isotope": "95Mo", "quadrupole_coupling_size_MHz": 2.35, "highest_NQR_line_MHz": 0.695}, "N1": {"Vzz_1e21_V_per_m2": -1.73, "asymmetry": 0.7, "Vzz_axis": "towards a neighbouring Ta", "isotope": "14N", "quadrupole_coupling_size_MHz": 0.856, "highest_NQR_line_MHz": 0.791}, "N2": {"Vzz_1e21_V_per_m2": 2.23, "asymmetry": 0.78, "Vzz_axis": "at 87° to its shortest bond (to Mo)", "isotope": "14N", "quadrupole_coupling_size_MHz": 1.1, "highest_NQR_line_MHz": 1.04}, "N3": {"Vzz_1e21_V_per_m2": 2.21, "asymmetry": 0.78, "Vzz_axis": "at 89° to its shortest bond (to Mo)", "isotope": "14N", "quadrupole_coupling_size_MHz": 1.09, "highest_NQR_line_MHz": 1.03}}}, "ground_state": {"method": "r²SCAN", "program": "dft", "energy_above_hull_meV_per_atom": 24, "magnetic_order": "none"}, "notes_on_the_results": {"notes": ["In 10²¹ V/m², Vzz comes out as −11.4 (asymmetry 0.59) at Ce. That isn't given as a value, since the f shell may be partly filled, and this calculation can't be relied on for which of its orbitals are filled.", "By Löwdin's projections, N1's p orbital along the axis of Vzz holds 1.42 electrons, and the two across it 1.34 each on average; N2's p orbital along the axis of Vzz holds 1.32 electrons, and the two across it 1.39 each on average; N3's p orbital along the axis of Vzz holds 1.32 electrons, and the two across it 1.39 each on average. These counts move charge from anions to cations, so they compare only between sites with like neighbours, and to about 0.03 electron. In our tests an imbalance of under 0.2 electron followed the gradient poorly.", "At Ta and Mo, a coarser mesh of k-points may change the gradient by up to a quarter, or by 0.04 × 10²¹ V/m² where it is small."]}, "run_times": {"this_property": ["r²SCAN single point with electric field gradients, 2 runs (20 atoms): 67 s (350 k-points) and 1.8 min (768 k-points) on 16 vCPUs (Intel Xeon).", "r²SCAN single point (20 atoms, 350 k-points): 67 s on 16 vCPUs (Intel Xeon).", "Together these used 64 vCPU-minutes."]}}